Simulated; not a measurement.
{"material": "amorphous SnO₂", "defect": "Ti in place of Sn", "method": "These results are calculated by density functional theory, in the hybrid HSE06 unless a key names another functional. The film is modelled by 6 periodic cells, with no surface, which were chosen from 8 for a low energy and a wide gap. First the learned potential PET-MAD-S 1.6 quenched them from the melt at about 60 K/ps, with springs to keep hot anions from pairing. r²SCAN then aged each by keeping whichever of over 100 local disturbances lowered it, and r²SCAN+rVV10 relaxed it to zero stress. Plain r²SCAN then relaxed its atoms once more. Each site is a random Sn atom of a cell. The film only relaxes about the defect, and isn't melted or annealed with it, so an impurity that was there during growth may be bonded otherwise. Our plane-wave PAW DFT code relaxed each charge at fixed volume and spin, first in r²SCAN (500 eV) from distorted starts and from the neighbouring charges' structures, and then in HSE06 (450 eV) from the best of those, at the k-point (¼, ¼, ¼), with Γ too for the band edges. Spin–orbit coupling and zero-point motion are left out. Charged cells have Kumagai and Oba's correction, and vertical levels that of Gake et al., both in our own code, with the film's dielectric constants from perturbation theory in r²SCAN, at Γ in one to three of its cells.", "known_error": "In our tests, mostly on vacancies, H and main-group guests in oxides and nitrides, a site's thermodynamic level in HSE06 moved by 0.05 eV in VASP at the same structures (root mean square), by 0.2 in a cell four times as large, and by 0.2 with 60% more starts, which moved a mean of six sites by 0.1. Most hardly moved, and a few by 1 eV or more. Those starts moved HSE06's vertical levels by 0.4 eV, and formation energies in both HSE06 and r²SCAN by 0.2, apart from two sites in Si₃N₄. Where we compared them, HSE06's gaps of such cells lay from about 1.5 eV under measured ones (SiO₂ and AlN) to about 1 over (Nb₂O₅), so whether a level near an edge is in a real film's gap isn't settled.", "check_against_measurements": "In HSE06, eleven vertical levels in amorphous oxides were 0.9 eV from measured absorption, photoemission and detrapping energies (root mean square), which misses our bar of 0.6, though an absorption also has the attraction that these leave out. The error in a change was 1.2 eV, against 2.1 for predicting none. HSE06's thermodynamic levels in two silicate glasses failed against redox potentials in melts: under 80% of pairs were in order, and changes were worse than predicting none. A melt compensates each charge and these cells don't, and the errors follow the defect's charge, by about 1 eV for each unit.", "definitions": "A level is the Fermi level at which two relaxed charges are equal in energy, whatever barrier lies between them. A vertical level keeps the atoms of its first charge, and has no attraction between electron and hole. Each method's edges are its own highest filled and lowest empty levels of the same cell with nothing added. They can be tail states, and they and the film's own traps can lie on the miscoordinated atoms that a fast quench leaves. U is the level at which a charge gains an electron less that at which it loses one. It is given only at sites where every carrier is on or beside the defect, and the spin on the Ti changes in both steps with no bond between anions made or broken, so its mean needn't be the difference of the mean levels. A carrier counts as spread if under about half of it lies in a sphere of 15 atoms' volume. So small a cell can't hold a shallow, hydrogen-like state. A state with no unpaired electron is spin-restricted. Each method has its own state of each charge, which is the lowest that it found, except that one with a spread carrier has to be 0.7 eV lower to count, and one with a carrier trapped elsewhere 0.5 eV. Charges that weren't tried can be lower, as the film itself can trap further carriers. A bond is any contact within 0.45 Å of the covalent radii's sum that no third atom bridges at over 80°. Formation energies have the Fermi level at the method's own valence edge, and exchange atoms with ω-Ti and grey Sn. They leave out what the glass itself gained, where undoing the defect shows a gain. If the Ti held all the change, its formal valence would be the charge plus 4. An atom's spin or share is that in its Voronoi cell.", "charges_tried": ["+1", "0", "−1", "−2"], "site": "3 of 6", "place_angstrom": [8.03, 7.24, 6.11], "bonds_of_the_Sn_that_was_there_in_r2scan": "O at 2.04, O at 2.04, O at 2.10, O at 2.16, O at 2.19, O at 2.28 Å", "the_host_cells_atoms_by_number_of_bonds_in_r2scan": {"O": {"2": 6, "3": 63, "4": 1}, "Sn": {"5": 7, "6": 26, "7": 2}}, "structure_before_relaxing_made_from_the_r2scan_host": {"lattice_angstrom": [[11.055, -0.029, 0.294], [-0.033, 10.935, 0.009], [0.3, 0.011, 10.992]], "positions_angstrom": {"O1": [2.7, 7.37, 2.91], "O2": [2.78, 3.49, 9.49], "O3": [1.18, 5.95, 7.77], "O4": [7.9, 0.56, 2.01], "O5": [6.84, 5.52, 5.98], "O6": [4.8, 1.74, 8.73], "O7": [2.61, 1.46, 0.22], "O8": [8.23, 10.65, 9.56], "O9": [5.56, 3.01, 2.91], "O10": [2.59, 2.99, 2.46], "O11": [0.61, 1.98, 4.52], "O12": [7.83, 2.96, 0.97], "O13": [1.97, 9.09, 0.44], "O14": [7.21, 7.08, 8.13], "O15": [4.06, 9.74, 4.47], "O16": [9.7, 3.33, 2.94], "O17": [9.35, 5.8, 1.51], "O18": [0.13, 1.37, 2.03], "O19": [7.12, 10.46, 4.66], "O20": [9.08, 8.6, 1.82], "O21": [4.28, 8.81, 1.6], "O22": [10.06, 2.0, 10.49], "O23": [0.79, 4.03, 0.92], "O24": [5.97, 6.22, 0.98], "O25": [1.01, 0.75, 8.56], "O26": [7.3, 2.16, 9.53], "O27": [8.16, 2.06, 5.32], "O28": [6.03, 9.34, 8.86], "O29": [4.52, 7.63, 10.32], "O30": [3.42, 7.42, 5.32], "O31": [0.66, 7.01, 1.48], "O32": [7.35, 5.45, 2.99], "O33": [8.42, 9.14, 6.77], "O34": [9.36, 4.67, 5.61], "O35": [11.0, 7.51, 10.44], "O36": [6.04, 3.33, 7.26], "O37": [6.68, 8.38, 2.82], "O38": [2.47, 0.24, 2.85], "O39": [9.8, 6.7, 7.44], "O40": [1.32, 10.71, 5.54], "O41": [7.27, 4.78, 9.84], "O42": [4.96, 6.11, 3.9], "O43": [10.12, 9.22, 8.73], "O44": [9.99, 0.81, 7.36], "O45": [6.08, 8.06, 5.68], "O46": [10.35, 4.78, 9.79], "O47": [9.61, 10.64, 4.34], "O48": [6.77, 0.32, 7.13], "O49": [5.82, 0.34, 11.05], "O50": [1.97, 8.74, 7.93], "O51": [0.37, 9.19, 2.78], "O52": [0.8, 8.02, 5.4], "O53": [0.29, 5.29, 3.59], "O54": [10.34, 10.58, 0.36], "O55": [3.63, 10.47, 9.78], "O56": [4.91, 3.15, 0.35], "O57": [4.92, 1.18, 5.28], "O58": [8.94, 3.64, 7.96], "O59": [3.32, 3.18, 4.81], "O60": [4.87, 0.6, 2.34], "O61": [3.58, 5.29, 1.36], "O62": [2.79, 1.67, 7.18], "O63": [4.0, 9.92, 7.06], "O64": [9.13, 7.14, 4.39], "O65": [0.76, 3.43, 7.0], "O66": [2.23, 6.09, 10.35], "O67": [4.82, 5.15, 9.44], "O68": [7.8, 7.72, 10.59], "O69": [3.83, 4.72, 6.84], "O70": [4.14, 7.02, 7.84], "Sn71": [6.36, 0.38, 9.14], "Sn72": [0.6, 0.09, 3.59], "Sn73": [5.4, 4.9, 2.38], "Sn74": [7.77, 3.66, 6.32], "Sn75": [5.52, 10.23, 5.81], "Sn76": [8.55, 0.24, 6.04], "Sn77": [9.24, 5.21, 3.61], "Sn78": [0.81, 7.29, 3.57], "Sn79": [3.79, 1.7, 3.6], "Sn80": [10.53, 4.81, 7.51], "Sn81": [4.91, 6.32, 6.04], "Sn82": [0.67, 3.3, 2.94], "Sn83": [11.03, 5.66, 0.33], "Sn84": [9.44, 1.77, 1.52], "Sn85": [8.13, 9.8, 3.11], "Sn86": [2.89, 7.26, 0.87], "Sn87": [6.24, 6.55, 9.92], "Sn88": [2.47, 9.07, 5.92], "Sn89": [3.48, 10.6, 0.98], "Sn90": [10.24, 0.2, 9.46], "Sn91": [7.72, 7.06, 1.58], "Sn92": [4.29, 2.73, 6.44], "Sn93": [2.8, 3.56, 0.54], "Sn94": [4.01, 8.82, 8.76], "Sn95": [5.76, 3.44, 9.37], "Sn96": [8.09, 8.77, 8.82], "Sn97": [11.02, 8.85, 1.03], "Sn98": [0.84, 1.53, 6.55], "Sn99": [8.79, 3.51, 10.0], "Sn100": [0.28, 7.73, 8.12], "Sn101": [2.98, 5.4, 8.56], "Sn102": [2.83, 1.33, 9.2], "Sn103": [4.58, 8.09, 3.49], "Sn104": [6.19, 1.75, 1.34], "Ti105": [8.03, 7.24, 6.11]}}, "gap_in_hse06_ev": 2.38, "gap_in_r2scan_ev": 1.26, "levels": [{"charges": "+1/0", "above_valence_edge_in_hse06_ev": 1.15, "below_conduction_edge_in_hse06_ev": 1.23, "above_valence_edge_in_r2scan_ev": 0.41, "notes_on_hse06": ["Here a carrier lies mainly on the film's atoms beyond the defect's first neighbours at charge +1, in a trap that the film has anyway or that the defect made."]}, {"charges": "0/−1", "above_valence_edge_in_hse06_ev": 3.67, "below_conduction_edge_in_hse06_ev": -1.3, "notes_on_hse06": ["Here it lies above the conduction edge, so charge −1 is at best metastable."]}, {"charges": "−1/−2", "above_valence_edge_in_hse06_ev": null, "below_conduction_edge_in_hse06_ev": null, "notes_on_hse06": ["Here there is no value, as a carrier is spread over the cell at charge −2."]}], "vertical_levels": [{"from_charge": "−1", "to_charge": "0", "above_valence_edge_in_hse06_ev": 2.48, "below_conduction_edge_in_hse06_ev": -0.1, "notes_on_hse06": ["Here it lies within the conduction band."]}], "states_in_hse06": [{"charge": "+1", "unpaired_electrons": 1, "carriers": "some trapped elsewhere in the film", "lowest_of_the_charges_tried_at_fermi_levels": "below 1.15 eV", "formation_energy_in_r2scan_ev": -4.59, "correction_included_in_hse06_ev": 0.04, "bonds_of_the_added_Ti": "O at 1.78, O at 1.86, O at 2.02, O at 2.10, O at 2.19, O at 2.33 Å", "atoms_with_most_spin": [{"atom": "O30", "spin": 0.67, "from_the_added_atom_angstrom": 4.8, "bonds": "Sn at 2.02, Sn at 2.08 Å"}, {"atom": "O70", "spin": 0.31, "from_the_added_atom_angstrom": 4.2, "bonds": "Sn at 2.05, Sn at 2.13, Sn at 2.15 Å"}], "other_minima": [{"uncorrected_energy_over_this_in_hse06_ev": 0.18, "unpaired_electrons": 1}, {"uncorrected_energy_over_this_in_hse06_ev": 0.68, "unpaired_electrons": 1, "carriers": "on or beside the defect"}], "unpaired_electrons_tried_in_either_method": [1], "starts": {"HSE06": 4, "r²SCAN": 9}, "largest_force_ev_per_angstrom": 0.018, "relaxed_positions_of_atoms_that_moved_over_0.15_angstrom": {"O1": [2.86, 7.38, 2.91], "O15": [4.07, 9.44, 4.54], "O17": [9.43, 5.88, 1.6], "O30": [3.23, 7.15, 5.78], "O57": [4.81, 1.03, 5.28], "O59": [3.61, 3.27, 4.76], "O64": [8.87, 7.11, 4.63], "Sn78": [0.97, 7.29, 3.49], "Sn103": [4.77, 8.14, 3.26]}}, {"charge": "0", "unpaired_electrons": 0, "lowest_of_the_charges_tried_at_fermi_levels": "above 1.15 eV", "formation_energy_in_r2scan_ev": -4.18, "bonds_of_the_added_Ti": "O at 1.79, O at 1.88, O at 1.96, O at 2.08, O at 2.18, O at 2.48 Å", "unpaired_electrons_tried_in_either_method": [0], "starts": {"HSE06": 1, "r²SCAN": 9}, "largest_force_ev_per_angstrom": 0.043, "relaxed_positions_of_atoms_that_moved_over_0.15_angstrom": {"O64": [8.82, 7.13, 4.61], "Sn78": [0.97, 7.27, 3.52], "Ti105": [7.89, 7.35, 6.12]}}, {"charge": "−1", "unpaired_electrons": 1, "carriers": "on or beside the defect", "correction_included_in_hse06_ev": 0.19, "bonds_of_the_added_Ti": "O at 1.91, O at 2.04, O at 2.11, O at 2.15, O at 2.28, O at 2.45 Å", "atoms_with_most_spin": [{"atom": "Ti105", "spin": 0.92}], "other_minima": [{"uncorrected_energy_over_this_in_hse06_ev": -0.4, "unpaired_electrons": 1, "carriers": "some spread over the cell"}], "unpaired_electrons_tried_in_either_method": [1], "starts": {"HSE06": 3, "r²SCAN": 7}, "largest_force_ev_per_angstrom": 0.012}, {"charge": "−2", "unpaired_electrons": 0, "carriers": "some spread over the cell", "bonds_of_the_added_Ti": "O at 1.79, O at 1.88, O at 1.96, O at 2.08, O at 2.17, O at 2.43 Å", "other_minima": [{"uncorrected_energy_over_this_in_hse06_ev": 0.4, "unpaired_electrons": 2}], "unpaired_electrons_tried_in_either_method": [0, 2], "starts": {"HSE06": 4, "r²SCAN": 11}, "largest_force_ev_per_angstrom": 0.025, "relaxed_positions_of_atoms_that_moved_over_0.15_angstrom": {"O64": [8.83, 7.14, 4.61], "Ti105": [7.9, 7.36, 6.13]}}]}